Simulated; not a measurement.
{"formula": "HfCuSi", "space_group": "P4/nmm", "property": "orbital make-up of the electronic states", "method": {"name": "r²SCAN, with Löwdin's projections of the states", "program": "our DFT code", "known_error": "In our tests on 61 crystals, our DFT code and VASP agreed within 0.05 eV on a centre and 1 point on a share nine times in ten, but another choice of orbitals often changes a share by 10 to 60% of itself, and typically moves a centre by 0.1 eV, or by 0.3 for an early metal's d and 0.7 for a metal's p."}, "notes": ["Our DFT code projects the states on free atoms' orbitals, made orthogonal by Löwdin's method, and our own script averages over energy, so counts and shares are approximate.", "A shell's centre is the mean energy of the middle 80% of its filled states, over all its element's atoms, and its marks are the means around their 10% and 90% points. Its count includes its share of the bonds, so a formally empty shell has one too.", "Energies are from the Fermi level, and states are counted down to −12 eV, or −17 for Hf 5d and Si 3p. A shell may have gaps between its marks, so its centre is a mean and needn't be a level. Weight in a distant band can pull a mark far out, and the centre too.", "Densities of states are of both spins, and are converged to about 5%, except beside narrow peaks and in dips. Those at the Fermi level are averaged over about 0.1 eV, so beside a steep edge they take in its tail.", "The rest of the states lies in shells that aren't named, such as most elements' outer s, or in no orbital, as between the atoms. Most metals' empty p shells aren't projected on, so their neighbours' counts and shares take in part of that weight.", "These states are calculated without spin–orbit coupling, which would split Hf 5d."], "structure": {"origin_choice": 2, "cell": {"a": 3.708, "c": 6.596}, "sites": [["Hf", "2c", 0.25, 0.25, 0.3508], ["Cu", "2a", 0.75, 0.25, 0], ["Si", "2c", 0.25, 0.25, 0.7651]], "relaxed_in": "r²SCAN", "starting_structure": "a calculated one from the Alexandria database"}, "values": {"filled_shells": {"Hf 5d": {"electrons_per_atom": 3.2, "centre_eV": -2.4, "lower_mark_eV": -6.8, "upper_mark_eV": -0.4}, "Cu 3d": {"electrons_per_atom": 9.7, "centre_eV": -3.85, "lower_mark_eV": -5.1, "upper_mark_eV": -2.4}, "Si 3p": {"electrons_per_atom": 3.3, "centre_eV": -3.56, "lower_mark_eV": -6.3, "upper_mark_eV": -1.2}}, "states_at_the_fermi_level_per_eV_per_atom": 0.31, "mean_states_per_eV_per_atom_in_ranges_from_the_fermi_level": {"−1.5 to 0 eV": 0.54, "−0.3 to 0 eV": 0.39, "0 to 0.3 eV": 0.29, "0 to 1.5 eV": 0.26}, "shares_at_the_fermi_level_percent": {"Hf 5d": 62, "Si 3p": 14, "Cu 3d": 9, "the rest": 14}, "states_at_the_fermi_level_per_eV_per_atom_of_its_element": {"Hf 5d": 0.58, "Cu 3d": 0.087, "Si 3p": 0.13}}, "ground_state": {"method": "r²SCAN", "program": "our DFT code", "energy_above_hull_meV_per_atom": 0, "magnetic_order": "none"}, "notes_on_the_results": {"notes": ["Within 1.5 eV of the Fermi level the density of states, per eV and atom and averaged over about 0.1 eV, is highest (0.91) at −1.30 eV. It stays above half of that from −1.98 to −0.98 eV, which reaches beyond those 1.5 eV. Within 1.5 eV of the Fermi level it is lowest (0.12) at +1.20 eV."]}, "run_times": {"this_property": ["Our DFT code, r²SCAN single point with density of states (6 atoms, 600 k-points, 3,240-point k-mesh for the density of states): 41 s on 4 vCPUs (AMD EPYC)."]}}